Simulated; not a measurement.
{"formula": "Mn2(PO4)Cl", "space_group": "Pna2_1", "property": "magnetic ground state among collinear orders", "method": {"name": "r²SCAN+U (U = 1.7 eV on Mn)", "program": "dft", "known_error": "On oxides and halides with a U in our tests, it told rightly whether a magnet has a net moment or is an antiferromagnet in 158 of 184, missed measured ordered moments by 0.3 μB on average, and gave an order to 10 of 11 that really have none. Its competing phases and elements may have used one too. Put on one zero, their energies agreed within 0.13 meV per atom in nine of ten, but about one magnetic run in fifty ended in another state."}, "notes": ["The moments are spins alone, and a site's is that within a sphere whose radius is about 0.4 of its atom's shortest bond.", "A label such as Mn1 counts that element's sites, in the structure's order.", "In our tests on oxides of divalent Mn or Ni, the gap in r²SCAN with a U was mostly too narrow, by up to 1.8 eV."], "caution": "Some of these results are doubtful; see the notes after them.", "values": {"magnetic_order": "antiferromagnetic", "kind_of_order_is_decided_in_this_method": true, "net_moment_μB_per_formula_unit": 0.0, "site_moments_μB": {"Mn1": [4.21, -4.21], "Mn2": [4.19, -4.19]}, "list_of_orders": [{"order": "the ground state's order (spins opposed in all of the Mn1–Mn2 pairs at 3.65 Å, all at 3.83 Å, all of the Mn1–Mn1 pairs at 4.05 Å and none of the Mn1–Mn2 pairs at 4.19 Å)", "energy_meV_per_magnetic_atom": -16.0}, {"order": "spins opposed in none of the Mn1–Mn2 pairs at 3.65 Å, all at 3.83 Å, all of the Mn1–Mn1 pairs at 4.05 Å and all of the Mn1–Mn2 pairs at 4.19 Å", "energy_meV_per_magnetic_atom": -15.7}, {"order": "spins opposed in all of the Mn1–Mn2 pairs at 3.65 Å, all at 3.83 Å, none of the Mn1–Mn1 pairs at 4.05 Å and all of the Mn1–Mn2 pairs at 4.19 Å", "energy_meV_per_magnetic_atom": -15.2}, {"order": "parallel spins", "energy_meV_per_magnetic_atom": 0}]}, "structure": {"cell": {"a": 11.416, "b": 8.097, "c": 4.916}, "sites": [["Mn", "4a", 0.1201, 0.1043, 0], ["Mn", "4a", 0.1241, 0.6539, 0.0039], ["P", "4a", 0.1637, 0.878, 0.4544], ["O", "4a", 0.0444, 0.8756, 0.3015], ["O", "4a", 0.1494, 0.8782, 0.7645], ["O", "4a", 0.2258, 0.0358, 0.355], ["O", "4a", 0.2287, 0.7227, 0.3544], ["Cl", "4a", 0.066, 0.3788, 0.2637]], "relaxed_in": "r²SCAN+U (U = 1.7 eV on Mn)", "starting_structure": "a measured one from the Crystallography Open Database"}, "ground_state": {"method": "r²SCAN+U", "program": "dft", "energy_above_hull_meV_per_atom": 0}, "notes_on_the_results": {"notes": ["By their coarse meshes of k-points, the list's energies can be several meV off.", "Spins are opposed in all of the Mn1–Mn2 pairs at 3.65 Å and in all at 3.83 Å.", "This is the lowest state found from 48 collinear starts. The list's distances and energies, per Mn, are from rougher runs with fewer k-points, on the structure relaxed from parallel spins. With the full k-points, and relaxed only where that promised a gain, this state lies 16.0 meV per Mn below parallel spins. Relaxing this order promised next to no gain, so its structure is the one to which the parallel start relaxed. The list leaves out further states, from −14.0 up."]}}